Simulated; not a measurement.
{"formula": "SrPdSn2", "space_group": "Cmcm", "property": "optical response and colour of a metal", "method": {"name": "r²SCAN", "program": "dft", "known_error": "In our tests on 21 metals, its reflectance near 633 nm missed the measured one by 4 percentage points in the median, but by 19 to 28 in copper, TiN and AuAl₂, and in an earlier test by 38 in VN."}, "notes": ["The spectrum is that of independent particles, without local fields or spin–orbit coupling. The free electrons' damping isn't calculated, but taken as 0.1 eV. The transitions between bands are smeared by 0.1 eV, and their lifetimes, which would smooth peaks and dips, are left out.", "A reflectance is a flat surface's at normal incidence, and the colour is that of its mirror reflection in daylight. They and ε are means over polarisations. The film is free-standing and has that mean ε, and the sunlight is AM1.5G. The sphere is far smaller than the wavelength, and a value for a range is a mean over photon energy.", "The lowest plasmon is taken as the first energy at which ε₁ rises through zero with an ε₂ under 2, or under 5 if that zero is sharp. The strongest peak of energy loss can lie far higher. Over 8 eV ε₁ often grazes zero, so the plasmon can be many eV wide, and another zero could have counted. Its energy hasn't been tested against measurement."], "caution": "The crystal's structure or ground state is in some doubt; see the notes after the results.", "structure": {"cell": {"a": 4.663, "b": 19.724, "c": 4.574}, "sites": [["Sr", "4c", 0, 0.1093, 0.25], ["Pd", "4c", 0, 0.3232, 0.25], ["Sn", "4c", 0, 0.4572, 0.25], ["Sn", "4c", 0, 0.7501, 0.25]], "relaxed_in": "r²SCAN", "starting_structure": "a calculated one from the Alexandria database"}, "values": {"unscreened_plasma_energy_of_free_electrons_eV": 4.75, "least_unscreened_plasma_energy_over_polarisations_eV": 3.9, "polarisation_of_plasmon_and_onset": "along c", "lowest_plasmon_eV": 11.78, "interband_onset_eV": null, "reflectance_percent": {"450 nm": 44, "550 nm": 44, "633 nm": 50, "650 nm": 51}, "permittivity_at_633_nm": {"ε1": -1.9, "ε2": 12}, "interband_ε2": {"0.5 eV": 35, "0.75 eV": 27, "1 eV": 17, "1.25 eV": 14, "1.5 eV": 11, "2 eV": 12, "3 eV": 9.5, "5 eV": 5.9}, "plasmonic_quality_−ε1/ε2_at_633_nm": 0.15, "colour_CIELAB": {"L*": 73, "a*": 4, "b*": 2, "C*": 5}, "sunlight_absorbed_by_an_opaque_piece_percent": 45, "daylight_through_a_10_nm_film_percent": 38, "width_of_hyperbolic_range_eV": 0.0, "absorption_of_a_small_sphere_in_water_um2_per_um3": {"400 to 700 nm": 22, "700 to 1350 nm": 9.2}, "mean_interband_ε2_from_800_to_2500_nm": 20}, "ground_state": {"method": "r²SCAN", "program": "dft", "energy_above_hull_meV_per_atom": 0, "magnetic_order": "none"}, "notes_on_the_results": {"notes": ["The free electrons' plasma energy is 4.75 eV (4.9 along a, 3.9 along b and 5.4 along c). The plasmon is given for light polarised along c, where the crystal conducts best. That polarisation's ε₁ first rises through zero at 2.22 eV, but with an ε₂ of 12 that is too damped to count as a plasmon. The lowest zero that is sharp, or has little loss, is the plasmon at 11.78 eV.", "For light polarised along c, the ε₂ of the transitions between bands is already over 1 at 0.3 eV, the lowest energy that is looked at, so no onset is given. A clear window, in which it stays under 1 just above the plasmon, is looked for only where the plasmon lies under 5 eV.", "At 633 nm, by axis, ε is −4.4 + 10i along a, 1.5 + 13i along b and −2.9 + 14i along c. Depending on the polarisation, it reflects 54% along a, 45% along b and 52% along c, a contrast of 9 points.", "The absorption of a small sphere of it in water has no strong, clear peak between 0.5 and 5 eV, but rises to 82 μm² per μm³ by 5 eV. The sphere's plasmon needs ε₁ near −3.5 and a small ε₂.", "From 1.65 eV to 4.85 eV, ε₁ is negative for one polarisation and positive for another, and that is the widest of several such stretches. But to count as hyperbolic it has to be larger in size than ε₂ in both, and no such range is 0.05 eV wide. Within that stretch it comes nearest at 3.28 eV, where ε is 3.0 + 7.0i along a, 0.50 + 10i along b and −3.2 + 9.4i along c.", "The remaining notes are on the crystal's structure and ground state.", "Learned potentials relaxed some other structures of this formula and put them higher, and DFT didn't calculate them, so one may still be lower."]}, "run_times": {"this_property": ["r²SCAN single point with independent-particle optics (8 atoms, 320 k-points, 160-point k-mesh for the optics, 137 bands, k·p interpolation between the k-points): 2.1 min on 4 vCPUs (AMD EPYC)."]}}